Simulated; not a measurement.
{"pair": "P–Sn", "atomic_numbers": [15, 50], "series": ["Short-range repulsion between P and another atom", "Short-range repulsion between Sn and another atom"], "about": "The energy of two neutral atoms as they're pushed together, over that of the separate atoms in the same method. It sets how an ion scatters and slows in plasma etching, sputtering and implantation. Each value is that of the lowest electronic state found with the nuclei at rest. A real collision can be too fast to stay in that state, and can eject electrons, and in a solid the neighbours change the last few eV.", "method": "All-electron calculations in PySCF, spin-unrestricted, with scalar relativity (spin-free X2C), Gaussian nuclei, density fitting and no spin–orbit coupling. The basis is Dyall's uncontracted all-electron triple-zeta one, to which we added even-tempered diffuse functions, and d and f functions in its gaps. It has no counterpoise correction. Of the functionals, r²SCAN is the main one, and only ωB97M-V has a term for dispersion.", "search": "At each distance r²SCAN searched the spins and the numbers of filled σ, π, δ and φ orbitals, in the like double-zeta basis, with real orbitals and the symmetry C2v. It moved one electron at a time, tried the neighbouring distances' configurations and orbitals, and tried opposite spins on the two atoms. The other methods ranked up to twelve of its configurations within 2 eV of its lowest, in that basis. Its own lowest few and each of theirs were then run in the triple-zeta basis, where each method gives its lowest. They all start from r²SCAN's orbitals, so they can miss a state that it puts higher or lacks, as where Hartree–Fock would part the two spins further, or slide into another of the same symmetry. No solution's stability was tested, so one may be a saddle point, and too high. For each free atom, up to eight within 2 eV were run in every method. A d-block atom was also run from every high-spin filling of its s and d orbitals, and of their hybrids. Under about 100 eV, Hartree–Fock then made a like search of its own for the pair, and gives the lower of its two results. MP2 and CCSD(T) weren't run on that search's states.", "correlated_methods": "CCSD(T) is unrestricted MP2 in the triple-zeta basis, plus the difference between CCSD(T) and MP2 in the double-zeta one, without its highest empty orbitals. For the pair it's the lowest over the configurations that are lowest in r²SCAN, ωB97M-V or MP2. A run with an amplitude over 0.6 has broken down, and isn't counted, for the pair or for an atom. CCSD(T) also needs the same Hartree–Fock determinant in both bases. So under 100 eV it isn't given where a jump in the difference between their MP2 correlation energies suggests otherwise, as at about 0.2% of points. MP2 and CCSD(T) correlate the outer 35 of the 65 electrons, and are given only at distances where a gap still lies between those and the rest. In MP2 tests of four heavy pairs that freeze shallow shells, that raised the repulsion by up to 4% at 20 to 110 eV, and by up to 16% at a few eV.", "formulas": "ZBL, Kr–C and Molière aren't calculations of this pair. They're the general screened Coulomb formulas that simulators of sputtering and implantation use, with the last two on Firsov's screening length, as in SDTrimSP's manual (Mutzke et al., report IPP 2019-02).", "numerical_checks": "A sample of 89 pairs was searched again, about twice as widely. Atoms with open d shells are the hardest to search, and there is one such atom in 39 of those pairs, and two in 14. Of the sample's 1845 distances, the second search was over 0.05 eV lower at 5 (at worst by 0.08 eV, for Mg–La at 2.2 Å, or 4% of its energy of 2.11 eV), and the first at 4 (at worst by 0.12 eV, for Br–Zr at 2 Å, or 7.1% of its energy of -1.67 eV). At 24 test geometries of 12 pairs, a much finer grid, exact integrals on the same density, and dropping fewer nearly dependent functions each moved r²SCAN's repulsion by at most 0.004 eV, and at most 0.7%.", "lab_check": "This sort of pair hasn't been checked against measurements, which we have only for pairs of noble gases. Pairs of noble gases missed our check against 26 curves of 14 pairs, which were fitted to the scattering of fast beams between 1954 and 1974, and mostly come from one review (Leonas, Sov. Phys. Usp. 15, 266 (1973)). At the middles of those curves, from 0.4 to 78 eV, r²SCAN's closest approach is off by a mean 5.4% (the mark was 5%, the signed mean is +3.7% and the worst 13%), CCSD(T)'s by 5.4% and the ZBL formula's by 9.7%. In its changes between pairs, of a mean 0.61 Å, r²SCAN is off by 21% (the mark was a third), with the right sign in 219 of the 222 over 0.1 Å.", "free_atoms_in_r²SCAN": {"P": {"spin": 3, "highest_filled_level_eV": -6.68}, "Sn": {"spin": 2, "highest_filled_level_eV": -4.41}}, "energies_eV": [{"distance_Å": 0.25, "r²SCAN": 8002.6, "LDA": 7982.1, "PBE0": 7999.2, "ωB97M-V": 8003.5, "Hartree–Fock": 8017.9, "MP2": 8006.9, "CCSD(T)": 8008.7, "ZBL": 8053.1, "Kr–C": 7897.6, "Molière": 7879.7}, {"distance_Å": 0.3, "r²SCAN": 5338.2, "LDA": 5320.4, "PBE0": 5335.6, "ωB97M-V": 5339.3, "Hartree–Fock": 5352.9, "MP2": 5342.6, "CCSD(T)": 5344.2, "ZBL": 5239.5, "Kr–C": 5172.3, "Molière": 5336.2}, {"distance_Å": 0.35, "r²SCAN": 3695.7, "LDA": 3680.5, "PBE0": 3693.5, "ωB97M-V": 3696.5, "Hartree–Fock": 3708.8, "MP2": 3699.1, "CCSD(T)": 3700.4, "ZBL": 3557.0, "Kr–C": 3526.9, "Molière": 3782.3}, {"distance_Å": 0.4, "r²SCAN": 2596.5, "LDA": 2584.5, "PBE0": 2595.0, "ωB97M-V": 2597.4, "Hartree–Fock": 2607.0, "MP2": 2598.2, "CCSD(T)": 2599.5, "ZBL": 2496.3, "Kr–C": 2480.1, "Molière": 2768.7}, {"distance_Å": 0.45, "r²SCAN": 1874.2, "LDA": 1863.1, "PBE0": 1872.7, "ωB97M-V": 1874.6, "Hartree–Fock": 1882.9, "MP2": 1874.7, "CCSD(T)": 1876.0, "ZBL": 1799.3, "Kr–C": 1787.5, "Molière": 2074.5}, {"distance_Å": 0.5, "r²SCAN": 1388.3, "LDA": 1378.5, "PBE0": 1386.9, "ωB97M-V": 1388.7, "Hartree–Fock": 1396.9, "MP2": 1388.5, "CCSD(T)": 1389.8, "ZBL": 1325.7, "Kr–C": 1314.8, "Molière": 1581.5}, {"distance_Å": 0.6, "r²SCAN": 817.5, "LDA": 809.5, "PBE0": 816.5, "ωB97M-V": 817.8, "Hartree–Fock": 825.4, "MP2": 817.8, "CCSD(T)": 818.8, "ZBL": 757.8, "Kr–C": 747.5, "Molière": 953.1}, {"distance_Å": 0.7, "r²SCAN": 498.1, "LDA": 491.9, "PBE0": 497.5, "ωB97M-V": 498.4, "Hartree–Fock": 504.8, "MP2": 498.1, "CCSD(T)": 499.2, "ZBL": 456.3, "Kr–C": 447.4, "Molière": 593.9}, {"distance_Å": 0.8, "r²SCAN": 300.2, "LDA": 295.5, "PBE0": 299.8, "ωB97M-V": 300.4, "Hartree–Fock": 305.0, "MP2": 299.8, "CCSD(T)": 300.6, "ZBL": 285.6, "Kr–C": 278.4, "Molière": 378.5}, {"distance_Å": 0.9, "r²SCAN": 184.7, "LDA": 181.1, "PBE0": 184.5, "ωB97M-V": 185.0, "Hartree–Fock": 188.6, "MP2": 184.2, "CCSD(T)": 184.9, "ZBL": 184.2, "Kr–C": 178.5, "Molière": 245.3}, {"distance_Å": 1.0, "r²SCAN": 117.4, "LDA": 114.5, "PBE0": 117.4, "ωB97M-V": 117.6, "Hartree–Fock": 121.0, "MP2": 116.9, "CCSD(T)": 117.6, "ZBL": 121.8, "Kr–C": 117.0, "Molière": 161.0}, {"distance_Å": 1.1, "r²SCAN": 76.7, "LDA": 74.21, "PBE0": 76.75, "ωB97M-V": 76.89, "Hartree–Fock": 80.11, "MP2": 76.26, "CCSD(T)": 76.88, "ZBL": 82.15, "Kr–C": 78.04, "Molière": 106.7}, {"distance_Å": 1.2, "r²SCAN": 50.79, "LDA": 48.58, "PBE0": 50.87, "ωB97M-V": 50.93, "Hartree–Fock": 54.14, "MP2": 50.42, "CCSD(T)": 51.02, "ZBL": 56.44, "Kr–C": 52.77, "Molière": 71.34}, {"distance_Å": 1.3, "r²SCAN": 33.5, "LDA": 31.48, "PBE0": 33.57, "ωB97M-V": 33.59, "Hartree–Fock": 36.79, "MP2": 33.19, "CCSD(T)": 33.76, "ZBL": 39.42, "Kr–C": 36.06, "Molière": 48.03}, {"distance_Å": 1.4, "r²SCAN": 21.55, "LDA": 19.7, "PBE0": 21.62, "ωB97M-V": 21.61, "Hartree–Fock": 24.78, "MP2": 21.3, "CCSD(T)": 21.84, "ZBL": 27.95, "Kr–C": 24.85, "Molière": 32.52}, {"distance_Å": 1.5, "r²SCAN": 13.19, "LDA": 11.49, "PBE0": 13.26, "ωB97M-V": 13.23, "Hartree–Fock": 16.33, "MP2": 13.0, "CCSD(T)": 13.49, "ZBL": 20.09, "Kr–C": 17.24, "Molière": 22.14}, {"distance_Å": 1.6, "r²SCAN": 7.357, "LDA": 5.806, "PBE0": 7.439, "ωB97M-V": 7.415, "Hartree–Fock": 10.4, "MP2": 7.233, "CCSD(T)": 7.662, "ZBL": 14.63, "Kr–C": 12.03, "Molière": 15.14}, {"distance_Å": 1.8, "r²SCAN": 0.721, "LDA": -0.592, "PBE0": 0.826, "ωB97M-V": 0.829, "Hartree–Fock": 3.608, "MP2": 0.717, "CCSD(T)": 1.017, "ZBL": 8.022, "Kr–C": 5.941, "Molière": 7.157}, {"distance_Å": 2.0, "r²SCAN": -1.962, "LDA": -3.13, "PBE0": -1.839, "ωB97M-V": -1.8, "Hartree–Fock": 0.823, "MP2": -1.784, "CCSD(T)": -1.691, "ZBL": 4.575, "Kr–C": 2.974, "Molière": 3.426}, {"distance_Å": 2.2, "r²SCAN": -2.704, "LDA": -3.769, "PBE0": -2.66, "ωB97M-V": -2.693, "Hartree–Fock": -0.508, "MP2": -2.521, "CCSD(T)": -2.451, "ZBL": 2.693, "Kr–C": 1.505, "Molière": 1.657}], "closest_approach": {"about": "The turning point of a head-on collision with that energy in the centre-of-mass frame, by interpolating each method's energies.", "values": [{"energy_eV": 1, "distance_Å": {"r²SCAN": 1.786, "LDA": 1.73, "PBE0": 1.791, "ωB97M-V": 1.791, "Hartree–Fock": 1.982, "MP2": 1.786, "CCSD(T)": 1.801, "ZBL": 2.601, "Kr–C": 2.321, "Molière": 2.34}, "formulas'_errors_in_%_of_r²SCAN's_distance": {"ZBL": 45.6, "Kr–C": 29.9, "Molière": 31.0}, "of_the_methods_but_Hartree–Fock": {"spread_in_%_of_r²SCAN's_distance": 3.9, "against_ZBL": "all stop the atoms closer together"}}, {"energy_eV": 3, "distance_Å": {"r²SCAN": 1.71, "LDA": 1.668, "PBE0": 1.713, "ωB97M-V": 1.712, "Hartree–Fock": 1.832, "MP2": 1.707, "CCSD(T)": 1.72, "ZBL": 2.158, "Kr–C": 1.998, "Molière": 2.036}, "formulas'_errors_in_%_of_r²SCAN's_distance": {"ZBL": 26.2, "Kr–C": 16.8, "Molière": 19.1}, "of_the_methods_but_Hartree–Fock": {"spread_in_%_of_r²SCAN's_distance": 3.0, "against_ZBL": "all stop the atoms closer together"}}, {"energy_eV": 10, "distance_Å": {"r²SCAN": 1.55, "LDA": 1.523, "PBE0": 1.551, "ωB97M-V": 1.551, "Hartree–Fock": 1.608, "MP2": 1.547, "CCSD(T)": 1.555, "ZBL": 1.725, "Kr–C": 1.652, "Molière": 1.71}, "formulas'_errors_in_%_of_r²SCAN's_distance": {"ZBL": 11.3, "Kr–C": 6.6, "Molière": 10.3}, "of_the_methods_but_Hartree–Fock": {"spread_in_%_of_r²SCAN's_distance": 2.1, "against_ZBL": "all stop the atoms closer together"}}, {"energy_eV": 30, "distance_Å": {"r²SCAN": 1.326, "LDA": 1.311, "PBE0": 1.326, "ωB97M-V": 1.326, "Hartree–Fock": 1.352, "MP2": 1.323, "CCSD(T)": 1.328, "ZBL": 1.379, "Kr–C": 1.349, "Molière": 1.421}, "formulas'_errors_in_%_of_r²SCAN's_distance": {"ZBL": 4.0, "Kr–C": 1.8, "Molière": 7.2}, "of_the_methods_but_Hartree–Fock": {"spread_in_%_of_r²SCAN's_distance": 1.3, "against_ZBL": "all stop the atoms closer together"}}, {"energy_eV": 100, "distance_Å": {"r²SCAN": 1.037, "LDA": 1.031, "PBE0": 1.037, "ωB97M-V": 1.038, "Hartree–Fock": 1.045, "MP2": 1.036, "CCSD(T)": 1.038, "ZBL": 1.049, "Kr–C": 1.038, "Molière": 1.116}, "formulas'_errors_in_%_of_r²SCAN's_distance": {"ZBL": 1.2, "Kr–C": 0.1, "Molière": 7.6}, "of_the_methods_but_Hartree–Fock": {"spread_in_%_of_r²SCAN's_distance": 0.7, "against_ZBL": "all stop the atoms closer together"}}, {"energy_eV": 300, "distance_Å": {"r²SCAN": 0.8, "LDA": 0.797, "PBE0": 0.8, "ωB97M-V": 0.8, "Hartree–Fock": 0.803, "MP2": 0.8, "CCSD(T)": 0.8, "ZBL": 0.789, "Kr–C": 0.784, "Molière": 0.853}, "formulas'_errors_in_%_of_r²SCAN's_distance": {"ZBL": -1.4, "Kr–C": -2.0, "Molière": 6.6}, "of_the_methods_but_Hartree–Fock": {"spread_in_%_of_r²SCAN's_distance": 0.4, "against_ZBL": "all stop the atoms farther apart"}}, {"energy_eV": 1000, "distance_Å": {"r²SCAN": 0.561, "LDA": 0.559, "PBE0": 0.56, "ωB97M-V": 0.561, "Hartree–Fock": 0.562, "MP2": 0.561, "CCSD(T)": 0.561, "ZBL": 0.549, "Kr–C": 0.547, "Molière": 0.59}, "formulas'_errors_in_%_of_r²SCAN's_distance": {"ZBL": -2.1, "Kr–C": -2.4, "Molière": 5.3}, "of_the_methods_but_Hartree–Fock": {"spread_in_%_of_r²SCAN's_distance": 0.3, "against_ZBL": "all stop the atoms farther apart"}}, {"energy_eV": 3000, "distance_Å": {"r²SCAN": 0.3791, "LDA": 0.3785, "PBE0": 0.3791, "ωB97M-V": 0.3792, "Hartree–Fock": 0.3797, "MP2": 0.3793, "CCSD(T)": 0.3793, "ZBL": 0.3735, "Kr–C": 0.3725, "Molière": 0.3867}, "formulas'_errors_in_%_of_r²SCAN's_distance": {"ZBL": -1.5, "Kr–C": -1.8, "Molière": 2.0}, "of_the_methods_but_Hartree–Fock": {"spread_in_%_of_r²SCAN's_distance": 0.2, "against_ZBL": "all stop the atoms farther apart"}}]}, "momentum_transfer_cross_section": {"about": "The classical scattering integral of 1 − cos θ over the impact area, at that energy in the centre-of-mass frame, by our own quadrature. A calculated curve counts only where it's positive, so the pair's attraction is left out. The nuclear stopping is the energy that the moving atom loses to one at rest, integrated over the impact area, and so is that area times half its loss in a head-on collision. It's for the elements' mean masses, and leaves out electronic stopping.", "values": [{"energy_eV": 100, "area_Å²": {"r²SCAN": 4.01, "LDA": 3.95, "PBE0": 4.01, "ωB97M-V": 4.01, "Hartree–Fock": 4.08, "MP2": 4.0, "CCSD(T)": 4.01, "ZBL": 4.09, "Kr–C": 3.99, "Molière": 4.55}, "formulas'_errors_in_%_of_r²SCAN's_area": {"ZBL": 2.1, "Kr–C": -0.4, "Molière": 13.5}, "nuclear_stopping": {"P on Sn": {"energy_in_the_laboratory_eV": 126, "eV_Å²": {"r²SCAN": 166.0, "ZBL": 169.0}}, "Sn on P": {"energy_in_the_laboratory_eV": 483, "eV_Å²": {"r²SCAN": 636.0, "ZBL": 649.0}}}}, {"energy_eV": 300, "area_Å²": {"r²SCAN": 2.42, "LDA": 2.4, "PBE0": 2.42, "ωB97M-V": 2.42, "Hartree–Fock": 2.43, "MP2": 2.41, "CCSD(T)": 2.42, "ZBL": 2.39, "Kr–C": 2.35, "Molière": 2.77}, "formulas'_errors_in_%_of_r²SCAN's_area": {"ZBL": -1.3, "Kr–C": -2.6, "Molière": 14.6}, "nuclear_stopping": {"P on Sn": {"energy_in_the_laboratory_eV": 378, "eV_Å²": {"r²SCAN": 300.0, "ZBL": 296.0}}, "Sn on P": {"energy_in_the_laboratory_eV": 1450, "eV_Å²": {"r²SCAN": 1150.0, "ZBL": 1140.0}}}}, {"energy_eV": 1000, "area_Å²": {"r²SCAN": 1.27, "LDA": 1.26, "PBE0": 1.27, "ωB97M-V": 1.27, "Hartree–Fock": 1.28, "MP2": 1.27, "CCSD(T)": 1.27, "ZBL": 1.21, "Kr–C": 1.2, "Molière": 1.41}, "formulas'_errors_in_%_of_r²SCAN's_area": {"ZBL": -5.0, "Kr–C": -5.8, "Molière": 11.3}, "nuclear_stopping": {"P on Sn": {"energy_in_the_laboratory_eV": 1261, "eV_Å²": {"r²SCAN": 526.0, "ZBL": 499.0}}, "Sn on P": {"energy_in_the_laboratory_eV": 4833, "eV_Å²": {"r²SCAN": 2020.0, "ZBL": 1910.0}}}}, {"energy_eV": 3000, "area_Å²": {"r²SCAN": 0.608, "LDA": 0.605, "PBE0": 0.607, "ωB97M-V": 0.608, "Hartree–Fock": 0.61, "MP2": 0.608, "CCSD(T)": 0.608, "ZBL": 0.587, "Kr–C": 0.584, "Molière": 0.657}, "formulas'_errors_in_%_of_r²SCAN's_area": {"ZBL": -3.5, "Kr–C": -4.0, "Molière": 8.1}, "nuclear_stopping": {"P on Sn": {"energy_in_the_laboratory_eV": 3783, "eV_Å²": {"r²SCAN": 755.0, "ZBL": 728.0}}, "Sn on P": {"energy_in_the_laboratory_eV": 14498, "eV_Å²": {"r²SCAN": 2890.0, "ZBL": 2790.0}}}}]}, "electronic_states": {"about": "In r²SCAN. The screening is the energy as a share of the bare nuclei's repulsion. The spin is the excess of electrons with one spin over those with the other, or 2S. Where S² is well over S(S + 1), the determinant mixes several spin states, and its spin needn't be the true ground state's. Other methods' spins are given where their lowest configuration's differs. A dipole is positive if the second atom's end is. The next configuration's energy is over the lowest's, and is given only where one that was run lies within 1 eV. It has to differ in its numbers of σ, π, δ or φ electrons, or of doubly filled orbitals.", "values": [{"distance_Å": 0.25, "screening": 0.185, "electrons": "25 σ, 28 π, 12 δ", "spin": 1, "S²": 0.75, "highest_filled_level_eV": -5.81, "dipole_D": -0.34, "starts_tried": 6}, {"distance_Å": 0.3, "screening": 0.148, "electrons": "26 σ, 28 π, 11 δ", "spin": 1, "S²": 0.75, "highest_filled_level_eV": -7.6, "dipole_D": -1.39, "starts_tried": 7}, {"distance_Å": 0.35, "screening": 0.12, "electrons": "26 σ, 28 π, 11 δ", "spin": 1, "S²": 0.75, "highest_filled_level_eV": -3.49, "dipole_D": -1.9, "starts_tried": 16}, {"distance_Å": 0.4, "screening": 0.0962, "electrons": "27 σ, 28 π, 10 δ", "spin": 3, "S²": 3.76, "highest_filled_level_eV": -1.45, "dipole_D": -1.89, "starts_tried": 18}, {"distance_Å": 0.45, "screening": 0.0781, "electrons": "28 σ, 28 π, 9 δ", "spin": 1, "S²": 0.76, "highest_filled_level_eV": -1.05, "dipole_D": 0.23, "next_configuration_eV": 0.1, "starts_tried": 15}, {"distance_Å": 0.5, "screening": 0.0643, "electrons": "28 σ, 29 π, 8 δ", "spin": 1, "S²": 0.76, "highest_filled_level_eV": -2.09, "dipole_D": -1.55, "next_configuration_eV": 0.98, "starts_tried": 11}, {"distance_Å": 0.6, "screening": 0.0454, "electrons": "29 σ, 28 π, 8 δ", "spin": 1, "S²": 0.75, "highest_filled_level_eV": -2.63, "dipole_D": -0.01, "next_configuration_eV": 0.71, "starts_tried": 8}, {"distance_Å": 0.7, "screening": 0.0323, "electrons": "29 σ, 28 π, 8 δ", "spin": 1, "S²": 0.75, "highest_filled_level_eV": -3.23, "dipole_D": 0.9, "starts_tried": 6}, {"distance_Å": 0.8, "screening": 0.0222, "electrons": "29 σ, 28 π, 8 δ", "spin": 1, "S²": 0.75, "highest_filled_level_eV": -3.2, "dipole_D": 1.56, "starts_tried": 6}, {"distance_Å": 0.9, "screening": 0.0154, "electrons": "29 σ, 28 π, 8 δ", "spin": 1, "S²": 0.75, "highest_filled_level_eV": -3.49, "dipole_D": 1.16, "starts_tried": 6}, {"distance_Å": 1.0, "screening": 0.0109, "electrons": "29 σ, 28 π, 8 δ", "spin": 1, "S²": 0.76, "highest_filled_level_eV": -3.74, "dipole_D": 0.8, "starts_tried": 6}, {"distance_Å": 1.1, "screening": 0.00781, "electrons": "29 σ, 28 π, 8 δ", "spin": 1, "S²": 0.76, "highest_filled_level_eV": -3.95, "dipole_D": 0.59, "starts_tried": 6}, {"distance_Å": 1.2, "screening": 0.00564, "electrons": "29 σ, 28 π, 8 δ", "spin": 1, "S²": 0.76, "highest_filled_level_eV": -4.21, "dipole_D": 0.52, "starts_tried": 16}, {"distance_Å": 1.3, "screening": 0.00403, "electrons": "29 σ, 28 π, 8 δ", "spin": 1, "S²": 0.76, "highest_filled_level_eV": -4.53, "dipole_D": 0.56, "starts_tried": 15}, {"distance_Å": 1.4, "screening": 0.00279, "electrons": "29 σ, 28 π, 8 δ", "spin": 1, "S²": 0.76, "highest_filled_level_eV": -4.91, "dipole_D": 0.72, "starts_tried": 15}, {"distance_Å": 1.5, "screening": 0.00183, "electrons": "29 σ, 28 π, 8 δ", "spin": 1, "S²": 0.76, "highest_filled_level_eV": -5.3, "dipole_D": 0.94, "starts_tried": 16}, {"distance_Å": 1.6, "screening": 0.00109, "electrons": "29 σ, 28 π, 8 δ", "spin": 1, "S²": 0.76, "highest_filled_level_eV": -5.67, "dipole_D": 1.18, "starts_tried": 14}, {"distance_Å": 1.8, "screening": 0.00012, "electrons": "29 σ, 28 π, 8 δ", "spin": 1, "S²": 0.76, "highest_filled_level_eV": -6.24, "dipole_D": 1.63, "starts_tried": 14}, {"distance_Å": 2.0, "screening": -0.000363, "electrons": "29 σ, 28 π, 8 δ", "spin": 1, "S²": 0.76, "highest_filled_level_eV": -6.13, "dipole_D": 2.02, "next_configuration_eV": 0.55, "starts_tried": 18}, {"distance_Å": 2.2, "screening": -0.000551, "electrons": "30 σ, 27 π, 8 δ", "spin": 1, "S²": 0.76, "highest_filled_level_eV": -5.68, "dipole_D": 1.66, "next_configuration_eV": 0.03, "starts_tried": 24}]}, "convergence_with_the_basis": [{"distance_Å": 0.4, "r²SCAN_eV": {"double_zeta": 2619.2, "triple_zeta": 2596.5, "quadruple_zeta": 2592.6}, "triple_over_quadruple_in_%": 0.2}, {"distance_Å": 0.8, "r²SCAN_eV": {"double_zeta": 303.5, "triple_zeta": 300.2, "quadruple_zeta": 299.7}, "triple_over_quadruple_in_%": 0.1}, {"distance_Å": 1.3, "r²SCAN_eV": {"double_zeta": 34.1, "triple_zeta": 33.5, "quadruple_zeta": 33.39}, "triple_over_quadruple_in_%": 0.3}, {"distance_Å": 1.6, "r²SCAN_eV": {"double_zeta": 7.599, "triple_zeta": 7.357, "quadruple_zeta": 7.314}, "triple_over_quadruple_in_%": 0.6}], "against_VASP": {"about": "How close VASP's PAW files can come. These are other runs than those above: r²SCAN without spin and with Fermi smearing of 0.3 eV, for the pair and its atoms, so that both codes treat spin and occupations alike. The values are free energies. VASP had its PBE-made files, a cubic box of 11 Å and the stated cutoff. Its error is against PySCF with all electrons, and includes those of its frozen cores, its overlapping spheres, its cutoff and its box, and that of PySCF's basis. The box's reached 3.5% in tests with Cs, at 3 eV. VASP's error is given as a percentage only where the all-electron repulsion is over 3 eV. A null is a run that didn't converge or finish, as VASP's may not where its spheres overlap far.", "values": [{"distance_Å": 0.9, "all_electrons_eV": 183.6, "VASP_eV": {"P and Sn at 400 eV": 132.6, "P and Sn_d at 400 eV": 149.6, "P_h and Sn_sv_GW at 900 eV": 136.9}, "error_in_%": {"P and Sn at 400 eV": -27.8, "P and Sn_d at 400 eV": -18.5, "P_h and Sn_sv_GW at 900 eV": -25.4}}, {"distance_Å": 1.0, "all_electrons_eV": 116.3, "VASP_eV": {"P and Sn at 400 eV": 99.33, "P and Sn_d at 400 eV": 104.8, "P_h and Sn_sv_GW at 900 eV": 99.04}, "error_in_%": {"P and Sn at 400 eV": -14.6, "P and Sn_d at 400 eV": -9.9, "P_h and Sn_sv_GW at 900 eV": -14.8}}, {"distance_Å": 1.1, "all_electrons_eV": 75.57, "VASP_eV": {"P and Sn at 400 eV": 72.95, "P and Sn_d at 400 eV": 73.46, "P_h and Sn_sv_GW at 900 eV": 70.74}, "error_in_%": {"P and Sn at 400 eV": -3.5, "P and Sn_d at 400 eV": -2.8, "P_h and Sn_sv_GW at 900 eV": -6.4}}, {"distance_Å": 1.2, "all_electrons_eV": 49.64, "VASP_eV": {"P and Sn at 400 eV": 52.26, "P and Sn_d at 400 eV": 50.87, "P_h and Sn_sv_GW at 900 eV": 48.83}, "error_in_%": {"P and Sn at 400 eV": 5.3, "P and Sn_d at 400 eV": 2.5, "P_h and Sn_sv_GW at 900 eV": -1.6}}, {"distance_Å": 1.3, "all_electrons_eV": 32.33, "VASP_eV": {"P and Sn at 400 eV": 36.04, "P and Sn_d at 400 eV": 33.93, "P_h and Sn_sv_GW at 900 eV": 32.32}, "error_in_%": {"P and Sn at 400 eV": 11.5, "P and Sn_d at 400 eV": 5.0, "P_h and Sn_sv_GW at 900 eV": 0.0}}, {"distance_Å": 1.4, "all_electrons_eV": 20.38, "VASP_eV": {"P and Sn at 400 eV": 23.47, "P and Sn_d at 400 eV": 21.31, "P_h and Sn_sv_GW at 900 eV": 20.37}, "error_in_%": {"P and Sn at 400 eV": 15.2, "P and Sn_d at 400 eV": 4.6, "P_h and Sn_sv_GW at 900 eV": 0.0}}, {"distance_Å": 1.5, "all_electrons_eV": 12.01, "VASP_eV": {"P and Sn at 400 eV": 14.05, "P and Sn_d at 400 eV": 12.31, "P_h and Sn_sv_GW at 900 eV": 11.95}, "error_in_%": {"P and Sn at 400 eV": 16.9, "P and Sn_d at 400 eV": 2.5, "P_h and Sn_sv_GW at 900 eV": -0.5}}, {"distance_Å": 1.6, "all_electrons_eV": 6.184, "VASP_eV": {"P and Sn at 400 eV": 7.313, "P and Sn_d at 400 eV": 6.163, "P_h and Sn_sv_GW at 900 eV": 6.116}, "error_in_%": {"P and Sn at 400 eV": 18.3, "P and Sn_d at 400 eV": -0.3, "P_h and Sn_sv_GW at 900 eV": -1.1}}, {"distance_Å": 1.8, "all_electrons_eV": -0.475, "VASP_eV": {"P and Sn at 400 eV": -0.236, "P and Sn_d at 400 eV": -0.597, "P_h and Sn_sv_GW at 900 eV": -0.52}}, {"distance_Å": 2.0, "all_electrons_eV": -3.311, "VASP_eV": {"P and Sn at 400 eV": -3.269, "P and Sn_d at 400 eV": -3.37, "P_h and Sn_sv_GW at 900 eV": -3.337}}, {"distance_Å": 2.2, "all_electrons_eV": -4.291, "VASP_eV": {"P and Sn at 400 eV": -4.289, "P and Sn_d at 400 eV": -4.314, "P_h and Sn_sv_GW at 900 eV": -4.308}}]}, "run_times": ["a free atom's levels in PySCF, in r²SCAN and then Hartree–Fock, to choose its frozen core, 2 runs (1 atoms): 3 to 9 s each on 16 vCPUs (AMD EPYC).", "all-electron runs of a free atom in PySCF: a search of its configurations in r²SCAN, and then LDA, PBE0, ωB97M-V, Hartree–Fock, MP2 and CCSD(T), 2 runs (1 atoms): 10 to 44 s each on 16 vCPUs (AMD EPYC).", "all-electron runs of the pair at each distance in PySCF: a search of its configurations in r²SCAN, and then LDA, PBE0, ωB97M-V, Hartree–Fock, MP2 and CCSD(T) (2 atoms): 4,157 s on 32 vCPUs (AMD EPYC).", "a search of the pair's configurations, in all-electron Hartree–Fock in PySCF (2 atoms): 501 s on 16 vCPUs (AMD EPYC).", "all-electron r²SCAN single points without spin in PySCF, of the pair and its atoms (2 atoms): 80 s on 16 vCPUs (AMD EPYC)."]}